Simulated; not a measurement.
{"material": "A free film of tetragonal (P4₂/nmc) HfO2 with (101) faces, 6 layers of cations thick, in a 1×2 cell, at its crystal's own lattice, bare, doped with 1 × (1 Si for Hf) in the cell", "series": ["A free film of tetragonal (P4₂/nmc) HfO2 with (101) faces, 6 layers of cations thick, at its crystal's own lattice, bare, doped with 1 × (1 Si for Hf) in the cell. What changes is the cell, in which a larger one dilutes the dopants.", "A free film of HfO2, 6 layers of cations thick, with 8 in each, at its crystal's own lattice, doped with 1 × (1 Si for Hf) in the cell. What changes is the phase and its face.", "A free film of a compound in the phase tetragonal (P4₂/nmc) with (101) faces, 6 layers of cations thick, in a 1×2 cell, at its crystal's own lattice, bare, doped with 1 × (1 Si for the host's cation) in the cell. What changes is the compound.", "A free film of tetragonal (P4₂/nmc) HfO2 with (101) faces, 6 layers of cations thick, in a 1×2 cell, at its crystal's own lattice, bare, doped with 1 × (a dopant's neutral group) in the cell. What changes is the dopant."], "method": "Plane-wave PAW DFT in VASP 6.6.1, with static nuclei and a 600 eV cutoff, on a neutral periodic film of Hf47SiO96 with 14 Å of vacuum and a dipole correction. It was cut from the crystal's r²SCAN+rVV10 structure (indexed on a cell of 3.565, 3.565 and 5.157 Å at 90.0°, 90.0° and 90.0°), with a face of 7.131 × 14.425 Å at 60.4°. Energies are on a 1×1 k-mesh that is shifted off Γ. Levels are on a 2×1 one with Γ, which can miss a band's edge, and so are HSE06's energies, as differences from r²SCAN+rVV10's. One-shot HSE06 is HSE06's energy and levels on r²SCAN+rVV10's orbitals, without self-consistency. There is no vibrational energy, substrate or electrode. The cell has 48 cation sites, 8 in each layer, so the dopants aren't dilute. At each depth the learned potential PET-MAD, with an electrostatic term of ours, searched their sites and surroundings, from the undoped film's r²SCAN+rVV10 structure. The dopants stay in the named layers of cations, or for an anion beside them, and anything that only balances their charge may lie about a layer further. The middle is only 2 layers under a face's, so it isn't the bulk. It is both central layers, which dopants may share, so the sign of the vacuum's step there can depend on which the search took. r²SCAN+rVV10 relaxed the lowest few, with every atom free and steps from PET-MAD, and the other functionals' values are single points on the lowest that keeps the phase, or failing that the lowest. For the solution energy the undoped film takes up 1 cation of α-cristobalite and gives off 1 cation of monoclinic HfO2. By our own mark, a doped film keeps its phase if the bonds of the half of its cations that lie furthest from the dopants are, as vectors, within 0.16 Å of the undoped film's on average.", "known_errors": ["r²SCAN+rVV10's segregation energies, against 4 estimated from annealed surfaces (Y in ZrO2 and Al2O3, Ca in MgO and Mg in Al2O3): 143% off on average (our mark is 50%), and 3 are too large in size; 4 of 4 have the right sign. This missed our marks. Their trends across dopants, and the solution energies, are unchecked.", "The crystals' ionisation energies in HSE06, one-shot or self-consistent, against 9 from photoemission on oxides and GaN: 7% off on average (our mark is 10%), and 3 are too large in size; the changes between them are 71% off (mark 50%), and 24 of 27 go the right way. This missed our marks.", "A search with twice the effort, from another seed, found a lower form, by over 0.05 eV a cell, in 3 of 35 of the dopants' depths that keep their phase. The largest gain was 1.05 eV a cell, or 70% of their mean solution energy.", "In PBEsol, Quantum ESPRESSO's energies for each area differ from VASP's by 1.1% on average, in 82 of our bare films.", "On average over the 348 of our bare HfO2 films that had both, one-shot HSE06 differs from self-consistent HSE06 by 0.3% in the energy for each area, +0.05 eV (+0.6%) in the ionisation energy and +0.13 eV (+2.5%) in the gap.", "Another code, our DFT code, with its own PAW files, puts the polar, antipolar and tetragonal crystals' r²SCAN+rVV10 energies over the monoclinic's within 2.1 meV per cation of VASP's, and within 3.5%.", "A dopant's own empty level may be further off. One-shot gaps are wider than self-consistent ones by 10% in TiO2, 32% in CeO2, and within 5% of them in our other compounds that had both.", "A doped film often has several nearly tied forms, and which is lowest can change the vacuum's step by 1 eV, or as much as its whole size."], "doubts": ["Some of these results are doubtful; see the notes after them."], "thickness_at_the_crystal's_density_nm": 1.76, "segregation_energy_eV_per_Si": {"about": "The film's energy with the dopants there, over that with them in its middle.", "in the top layer": {"r²SCAN+rVV10": -0.263, "r²SCAN": -0.403, "PBEsol": -0.208, "LDA": 0.072, "one-shot HSE06": -0.466, "methods_agree_on_the_sign": "no"}, "in the second layer": {"r²SCAN+rVV10": -0.242, "r²SCAN": -0.258, "PBEsol": -0.227, "LDA": -0.259, "one-shot HSE06": -0.312, "methods_agree_on_the_sign": "yes"}}, "about_the_edges": "Against the vacuum beside each face. The film's own edges are its last filled and first empty levels, wherever in the film they lie.", "the_undoped_film's_own_edges_eV": {"r²SCAN+rVV10": {"top": {"ionisation_energy": 7.29, "electron_affinity": 2.34}, "bottom": {"ionisation_energy": 7.28, "electron_affinity": 2.34}, "gap": 4.95}, "one-shot HSE06": {"top": {"ionisation_energy": 8.02, "electron_affinity": 1.87}, "bottom": {"ionisation_energy": 8.02, "electron_affinity": 1.87}, "gap": 6.15}}, "about_the_sites": "Coordinations are Hoppe's effective ones, with their weighted bond lengths, and charges are Bader's.", "with_the_dopants": {"in the top layer": {"search": "PET-MAD relaxed 188 starts, of which 79 left the phase, and r²SCAN+rVV10 relaxed 6. Of PET-MAD's starts, 1 came from the forms that like dopants or hosts take. The others ended -0.47 (out of the phase), +0.17, +0.17, +0.18 and +0.26 eV from this one.", "r²SCAN+rVV10_change_in_the_bonds_far_from_them_A": 0.15, "that_change_in_each_layer_from_the_top_A": [0.36, 0.24, 0.19, 0.16, 0.15, 0.15], "solution_energy_eV_per_Si": {"r²SCAN+rVV10": 0.512, "r²SCAN": 0.387, "PBEsol": 0.521, "LDA": 0.92, "one-shot HSE06": 0.444, "methods_agree_on_the_sign": "yes"}, "change_from_the_undoped_film_in_the_top's_vacuum_over_the_bottom's_eV": {"r²SCAN+rVV10": 0.62, "r²SCAN": 0.62, "PBEsol": 0.56, "LDA": 0.56}, "the_film's_own_edges_eV": {"r²SCAN+rVV10": {"top": {"ionisation_energy": 7.14, "electron_affinity": 2.93}, "bottom": {"ionisation_energy": 6.52, "electron_affinity": 2.31}, "gap": 4.21}, "one-shot HSE06": {"top": {"ionisation_energy": 7.91, "electron_affinity": 2.45}, "bottom": {"ionisation_energy": 7.29, "electron_affinity": 1.83}, "gap": 5.45}}, "r²SCAN+rVV10_sites": [{"what": "Si", "depth_under_the_top_layer_A": 0.64, "coordination": 3.9, "bond_A": 1.646, "bader_charge_e": 3.19}]}, "in the second layer": {"search": "PET-MAD relaxed 199 starts, of which 60 left the phase, and r²SCAN+rVV10 relaxed 4. Of PET-MAD's starts, 1 came from the forms that like dopants or hosts take. The others ended +0.00 (out of the phase), +0.00 (out of the phase) and +0.05 eV from this one.", "r²SCAN+rVV10_change_in_the_bonds_far_from_them_A": 0.04, "that_change_in_each_layer_from_the_top_A": [0.34, 0.25, 0.14, 0.06, 0.03, 0.03], "solution_energy_eV_per_Si": {"r²SCAN+rVV10": 0.533, "r²SCAN": 0.532, "PBEsol": 0.502, "LDA": 0.588, "one-shot HSE06": 0.598, "methods_agree_on_the_sign": "yes"}, "change_from_the_undoped_film_in_the_top's_vacuum_over_the_bottom's_eV": {"r²SCAN+rVV10": -0.01, "r²SCAN": -0.01, "PBEsol": -0.01, "LDA": -0.01}, "the_film's_own_edges_eV": {"r²SCAN+rVV10": {"top": {"ionisation_energy": 7.23, "electron_affinity": 2.33}, "bottom": {"ionisation_energy": 7.24, "electron_affinity": 2.34}, "gap": 4.9}, "one-shot HSE06": {"top": {"ionisation_energy": 7.97, "electron_affinity": 1.86}, "bottom": {"ionisation_energy": 7.98, "electron_affinity": 1.87}, "gap": 6.1}}, "r²SCAN+rVV10_sites": [{"what": "Si", "depth_under_the_top_layer_A": 2.96, "coordination": 4.0, "bond_A": 1.673, "bader_charge_e": 3.21}]}, "in the middle": {"search": "PET-MAD relaxed 174 starts, of which 12 left the phase, and r²SCAN+rVV10 relaxed 3. The others ended +0.01 and +0.02 eV from this one.", "r²SCAN+rVV10_change_in_the_bonds_far_from_them_A": 0.13, "that_change_in_each_layer_from_the_top_A": [0.18, 0.12, 0.13, 0.18, 0.15, 0.13], "solution_energy_eV_per_Si": {"r²SCAN+rVV10": 0.774, "r²SCAN": 0.79, "PBEsol": 0.729, "LDA": 0.848, "one-shot HSE06": 0.91, "methods_agree_on_the_sign": "yes"}, "change_from_the_undoped_film_in_the_top's_vacuum_over_the_bottom's_eV": {"r²SCAN+rVV10": 0.0, "r²SCAN": 0.0, "PBEsol": 0.0, "LDA": 0.0}, "the_film's_own_edges_eV": {"r²SCAN+rVV10": {"top": {"ionisation_energy": 7.17, "electron_affinity": 2.32}, "bottom": {"ionisation_energy": 7.18, "electron_affinity": 2.33}, "gap": 4.85}, "one-shot HSE06": {"top": {"ionisation_energy": 7.91, "electron_affinity": 1.84}, "bottom": {"ionisation_energy": 7.91, "electron_affinity": 1.84}, "gap": 6.07}}, "r²SCAN+rVV10_sites": [{"what": "Si", "depth_under_the_top_layer_A": 8.78, "coordination": 4.0, "bond_A": 1.683, "bader_charge_e": 3.2}]}}, "r²SCAN+rVV10_structure_with_the_dopants_in_the_top_layer": {"cell_A": [[7.131, 0.0, 0.0], [7.131, 12.539, 0.0], [0.0, 0.0, 31.1]], "fractional_positions": {"O": "0.0098 0.6643 0.7744; 0.5332 0.1553 0.7717; 0.1332 0.1709 0.7683; 0.1330 0.8357 0.7677; 0.6060 0.6351 0.7612; 0.1439 0.3836 0.7588; 0.5938 0.8837 0.7538; 0.6392 0.3767 0.7520; 0.1827 0.9920 0.7325; 0.7810 0.9905 0.7201; 0.8003 0.1741 0.7124; 0.2385 0.5151 0.7106; 0.2826 0.6959 0.7101; 0.8125 0.4762 0.7090; 0.3070 0.2125 0.7058; 0.7982 0.6959 0.7037; 0.3822 0.8273 0.6768; 0.4703 0.3239 0.6743; 0.9372 0.2964 0.6716; 0.4453 0.0237 0.6707; 0.9318 0.8152 0.6705; 0.9722 0.0213 0.6615; 0.4936 0.5363 0.6593; 0.9660 0.5385 0.6451; 0.5951 0.1386 0.6339; 0.1043 0.1309 0.6229; 0.1289 0.6481 0.6187; 0.1473 0.3512 0.6164; 0.5739 0.6766 0.6163; 0.6209 0.8647 0.6161; 0.6510 0.3625 0.6136; 0.1403 0.8617 0.6099; 0.7426 0.9811 0.5792; 0.2841 0.4684 0.5764; 0.7786 0.4823 0.5761; 0.7958 0.1838 0.5721; 0.2796 0.9718 0.5717; 0.3160 0.1813 0.5695; 0.8203 0.7009 0.5632; 0.2994 0.7011 0.5540; 0.9454 0.2994 0.5388; 0.4483 0.2995 0.5297; 0.4577 0.8085 0.5235; 0.9175 0.8323 0.5209; 0.9892 0.5219 0.5198; 0.4782 0.5193 0.5191; 0.9621 0.0257 0.5190; 0.4759 0.0238 0.5160; 0.0940 0.1427 0.4823; 0.1074 0.6436 0.4810; 0.6263 0.6318 0.4810; 0.6068 0.1373 0.4785; 0.1484 0.3411 0.4771; 0.6630 0.3467 0.4749; 0.1524 0.8605 0.4673; 0.6294 0.8641 0.4626; 0.2909 0.4603 0.4440; 0.8004 0.4628 0.4341; 0.7810 0.9713 0.4301; 0.2518 0.9911 0.4276; 0.3306 0.6817 0.4245; 0.8180 0.6866 0.4244; 0.8056 0.1889 0.4226; 0.2999 0.1874 0.4217; 0.4444 0.3022 0.3862; 0.9659 0.7966 0.3856; 0.4481 0.8080 0.3855; 0.9375 0.2989 0.3824; 0.5007 0.4957 0.3823; 0.0103 0.5151 0.3801; 0.9524 0.0292 0.3722; 0.4822 0.0187 0.3719; 0.6347 0.6242 0.3527; 0.1532 0.6260 0.3383; 0.1077 0.1298 0.3357; 0.5868 0.1446 0.3328; 0.1490 0.8571 0.3300; 0.1405 0.3543 0.3294; 0.6965 0.8386 0.3261; 0.6305 0.3464 0.3235; 0.7794 0.4704 0.2942; 0.3189 0.9544 0.2935; 0.7966 0.9676 0.2889; 0.3549 0.6847 0.2885; 0.8537 0.6532 0.2882; 0.2631 0.4649 0.2870; 0.2795 0.1918 0.2815; 0.8182 0.1710 0.2787; 0.9846 0.7833 0.2457; 0.4970 0.7852 0.2413; 0.4422 0.2905 0.2407; 0.9227 0.3024 0.2397; 0.4660 0.5263 0.2365; 0.4873 0.0220 0.2357; 0.0656 0.9969 0.2307; 0.9393 0.5040 0.2256", "Hf": "0.4203 0.0663 0.7425; 0.9489 0.5645 0.7425; 0.4083 0.8030 0.7412; 0.4703 0.2849 0.7398; 0.9287 0.7970 0.7398; 0.9792 0.3056 0.7381; 0.4980 0.5412 0.7283; 0.2857 0.7217 0.6458; 0.7538 0.9649 0.6448; 0.2984 0.4672 0.6445; 0.7699 0.2152 0.6430; 0.8195 0.4465 0.6413; 0.2732 0.2026 0.6412; 0.8143 0.7062 0.6396; 0.2832 0.9567 0.6371; 0.6271 0.8794 0.5487; 0.6313 0.6300 0.5486; 0.1247 0.3734 0.5480; 0.1081 0.1278 0.5476; 0.6197 0.3735 0.5474; 0.1449 0.6149 0.5469; 0.6184 0.1214 0.5442; 0.1424 0.8704 0.5441; 0.9670 0.5405 0.4536; 0.9586 0.7919 0.4528; 0.9534 0.0415 0.4528; 0.4597 0.2905 0.4526; 0.4749 0.5329 0.4522; 0.4760 0.7787 0.4521; 0.4655 0.0365 0.4505; 0.9655 0.2839 0.4486; 0.2760 0.9584 0.3601; 0.8091 0.4562 0.3599; 0.3106 0.7095 0.3588; 0.8237 0.6942 0.3570; 0.7853 0.2010 0.3559; 0.2786 0.2033 0.3558; 0.8013 0.9439 0.3558; 0.3121 0.4444 0.3527; 0.1691 0.6211 0.2696; 0.5945 0.1231 0.2659; 0.1350 0.1002 0.2639; 0.1710 0.8620 0.2633; 0.6488 0.8723 0.2624; 0.1038 0.3688 0.2617; 0.6112 0.3672 0.2593; 0.6696 0.6035 0.2564", "Si": "0.9388 0.0431 0.7154"}}, "notes_on_the_results": {"doubts": ["The film with the dopants in the top layer is only metastable. Another, in which the bonds far from them change by 0.27 Å, lies 0.47 eV a cell lower in r²SCAN+rVV10. No barrier towards the lower film was calculated, so this one may only rest on a shoulder on the way there.", "The undoped film may have such a lower form too, whether or not its own record has found one, so this doesn't show that the dopants cause it."]}, "run_times": ["a crystal's r²SCAN+rVV10 relaxation in VASP, with steps from PET-MAD, 2 runs (12 atoms): 264 to 447 s each on 8 vCPUs (AMD EPYC).", "a search of the faces with the learned potential PET-MAD, 4 runs (72 to 144 atoms): 217 to 1,610 s each on 16 vCPUs (AMD EPYC, Intel Xeon).", "a film's r²SCAN+rVV10 relaxation in VASP, with steps from PET-MAD (72 atoms): 1,843 s on 16 vCPUs (AMD EPYC).", "a film's r²SCAN+rVV10 relaxation in VASP, with steps from PET-MAD, 22 runs (144 atoms): 827 to 3,137 s each on 32 vCPUs (AMD EPYC, Intel Xeon).", "a search of the dopants' sites with the learned potential PET-MAD, 6 runs (144 atoms): 570 to 1,105 s each on 32 vCPUs (AMD EPYC, Intel Xeon).", "a search of the dopants' sites with the learned potential PET-MAD, 2 runs (144 atoms): 49 to 61 s each on 8 vCPUs (Intel Xeon).", "a film's single points in VASP, in r²SCAN+rVV10, r²SCAN, PBEsol and the LDA, with Bader's charges by critic2, 4 runs (144 atoms): 2,454 to 3,985 s each on 32 vCPUs (AMD EPYC).", "a film's one-shot HSE06 single point in VASP, after one in r²SCAN+rVV10, 4 runs (144 atoms): 3,229 to 5,933 s each on 32 vCPUs (AMD EPYC, Intel Xeon).", "a crystal's single points in VASP, in r²SCAN+rVV10, r²SCAN, PBEsol and the LDA, with Bader's charges by critic2, 2 runs (12 to 24 atoms): 203 to 351 s each on 8 vCPUs (AMD EPYC).", "a crystal's one-shot HSE06 single point in VASP, after one in r²SCAN+rVV10 (24 atoms): 282 s on 16 vCPUs (AMD EPYC).", "a crystal's one-shot HSE06 single point in VASP, after one in r²SCAN+rVV10, 2 runs (12 atoms): 104 to 135 s each on 8 vCPUs (AMD EPYC).", "a crystal's r²SCAN+rVV10 relaxation in VASP, with steps from PET-MAD (12 atoms): 473 s on 16 vCPUs (AMD EPYC).", "a crystal's single points in VASP, in r²SCAN+rVV10, r²SCAN, PBEsol and the LDA, with Bader's charges by critic2 (12 atoms): 176 s on 16 vCPUs (AMD EPYC)."]}